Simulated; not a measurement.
{"material": "amorphous SiO₂/largely crystalline HfO₂ with an oxide layer of 50% Ac and 50% Hg", "family": "dipole layers between amorphous silica and largely crystalline hafnia", "design": {"dopant": "Hg", "codopant": "Ac", "share": 50}, "added_cations_1e14_per_cm2": {"Ac": 3.63, "Hg": 3.63}, "method": "Learned potentials made this structure. NEP89 quenched the two films, and PET-MAD relaxed them, and then, with every mass set to 25 u, melted the middle of the stack at 5000 K, held it at 3200 K for 4.5 ps, cooled it to 1400 K in 9 ps and then to 100 K, and relaxed it. r²SCAN at 500 eV (PAW, Γ point, dipole correction) then relaxed it for up to 12 steps, towards 0.12 eV/Å. Atoms tagged 0 stayed where the potentials put them, and those tagged 2 moved as one body. The undoped stacks' and crystalline oxides' values were calculated beforehand in the DFT code, with the same PAW files. A threshold shift is the vacuum step of a blank, which is the same stack with a layer of HfO₂, less this stack's.", "check_against_measurements": "This method missed its check: for six elements, differences between mean shifts were 0.32 V off, where 0.25 was allowed and predicting no change gives 0.44. That supports a large change's direction, and not its size. The other quantities are unchecked. No measured shift was compared for Ac. No measured shift was compared for Hg.", "limits": "There is no silicon channel, gate metal or fixed charge, and the layer was put at the interface by hand. The potentials have no explicit long-range electrostatics. PET-MAD's energies favour large dipoles more than r²SCAN's do, so it probably exaggerates differences between layers. The slab's free faces can set its gap. The melt's height is fixed by an assumed volume for each oxide, which the added thickness mostly repeats.", "note": "This is one small glass. Its step scatters from glass to glass by 0.6 to 1.2 V, depending on the layer, so only the mean of many is a prediction. A state's shares are as the DFT code divides it among the atoms, and another division would give other shares.", "zero_of_the_shifts": "The blank only adds HfO₂ to HfO₂, which should shift nothing, yet its vacuum step lies 0.26 ± 0.05 V from that of the stack with no layer, for an unknown cause. So the zero of these shifts is unsure by about that much, and those from the blank were mostly more negative than the measured ones.", "r2SCAN": {"vacuum_step_hafnia_less_silica_eV": -0.948, "slab_gap_eV": 2.032, "highest_filled_state_shares": {"O": 0.88, "Si": 0.0, "Hf": 0.03, "Hg": 0.09, "Ac": 0.0}, "lowest_empty_state_shares": {"O": 0.45, "Si": 0.01, "Hf": 0.03, "Hg": 0.49, "Ac": 0.02}, "threshold_shift_V": -0.467, "largest_force_left_eV_per_angstrom": 4.788, "dopants": {"Ac": {"effective_coordination_number": 4.94, "oxygen_bond_angstrom": 2.473, "share_of_its_oxygens_on_Si": 0.38, "share_of_its_oxygens_on_Hf": 0.69}, "Hg": {"effective_coordination_number": 2.14, "oxygen_bond_angstrom": 2.02, "share_of_its_oxygens_on_Si": 0.2, "share_of_its_oxygens_on_Hf": 0.8}}, "Si_O_Si_bridges": 43, "oxygens_on_one_Si": 10, "O_O_bonds": 0}, "structure_from_the_learned_potentials": {"cell_angstrom": [10.5, 10.5, 30.0], "elements": "O O O O O Si Si O Si Si Si O Si Si O O O Si O Si Si O O Si Si Si O O O O O Si O O O O O O O O Si O O O Si O O O O O O O O Si O O O Si Si O Si Si Si O Si O Si O O O O O Hf O O O Hf O Hf O O O O O O O Hf O O O Hf Hf O O O O Hf O O O O O O Hf Hf O Hf O Hf O O Hf O O Hf Hf O O Hf O Hf O Hf O Hf O Hf O O Hf O Hf O O Hf O O O O O O O Hf Hf Hg O Ac O O Hg Hg O Hg O Ac O Ac O O O O Ac", "tags": "101011000000111100101101001100010011001110100001010111001011010010110110211222221212112212212221212111111112222111222112211211122212121221211211111111111111111111", "positions_angstrom": [[9.601, 7.441, 10.689], [6.463, 9.793, 5.494], [5.607, 4.98, 12.705], [7.145, 3.904, 5.875], [2.995, 5.698, 13.114], [9.312, 0.786, 9.236], [5.062, 9.721, 6.332], [4.737, 3.018, 6.418], [2.286, 0.317, 6.411], [1.471, 7.931, 7.68], [6.609, 5.971, 8.767], [3.157, 4.156, 8.148], [1.821, 5.028, 12.199], [9.544, 6.036, 11.511], [1.193, 8.162, 9.26], [1.428, 3.532, 12.502], [5.326, 6.929, 8.392], [5.747, 4.28, 6.609], [4.877, 6.101, 14.977], [3.699, 2.698, 7.607], [0.233, 8.636, 10.492], [4.484, 1.782, 11.564], [3.79, 0.089, 5.775], [4.375, 5.049, 13.886], [8.681, 3.822, 6.442], [6.807, 9.943, 8.761], [9.936, 10.064, 10.088], [7.169, 2.324, 19.732], [4.597, 8.189, 6.222], [6.177, 4.528, 8.16], [0.676, 4.201, 8.786], [3.662, 1.707, 10.145], [8.748, 3.639, 8.062], [8.982, 10.395, 5.555], [8.2, 5.937, 12.443], [6.718, 5.759, 10.343], [1.889, 9.407, 7.123], [8.011, 6.479, 8.046], [9.74, 2.193, 10.0], [7.68, 0.754, 9.206], [2.146, 4.132, 9.432], [4.516, 2.015, 8.826], [3.98, 3.636, 14.513], [9.978, 0.842, 7.771], [9.97, 1.032, 6.155], [5.452, 10.163, 7.871], [8.366, 7.775, 5.732], [2.334, 2.632, 10.071], [2.732, 6.909, 7.428], [1.02, 8.957, 11.82], [0.962, 0.732, 5.547], [2.724, 0.322, 13.091], [3.176, 0.165, 10.427], [3.834, 0.296, 11.965], [9.45, 2.54, 5.795], [2.49, 1.681, 7.285], [4.941, 9.68, 12.259], [7.912, 9.303, 6.073], [6.326, 9.004, 11.712], [6.47, 9.127, 10.102], [9.066, 6.73, 6.786], [6.626, 5.975, 11.954], [4.341, 6.862, 7.083], [4.889, 5.607, 6.178], [5.527, 9.326, 19.889], [9.337, 5.275, 6.105], [9.735, 3.718, 9.341], [6.084, 7.478, 12.156], [0.046, 7.358, 7.116], [2.323, 5.204, 10.611], [9.38, 4.738, 10.524], [7.828, 9.237, 7.706], [9.541, 9.394, 22.966], [9.248, 4.163, 18.763], [1.602, 2.379, 20.383], [0.154, 0.645, 22.687], [6.873, 7.644, 24.057], [5.721, 2.394, 24.496], [4.282, 2.392, 22.977], [2.913, 9.386, 24.439], [6.029, 7.924, 19.218], [0.469, 5.895, 24.502], [0.05, 5.85, 16.718], [5.722, 5.898, 24.496], [10.482, 10.216, 14.179], [10.0, 0.719, 19.292], [6.873, 4.145, 24.062], [2.912, 5.889, 24.45], [2.892, 0.592, 18.355], [0.155, 4.143, 22.69], [9.538, 2.395, 22.969], [2.55, 7.644, 20.319], [2.876, 0.643, 22.491], [5.402, 4.142, 22.681], [2.913, 2.385, 24.455], [9.278, 5.853, 20.852], [9.54, 5.895, 22.965], [4.055, 2.392, 20.835], [0.47, 2.392, 24.506], [6.26, 8.933, 16.257], [6.773, 9.498, 20.927], [10.434, 2.404, 14.631], [0.433, 5.948, 12.371], [6.73, 0.146, 17.219], [0.12, 2.625, 19.043], [3.55, 8.151, 18.665], [0.048, 5.897, 18.751], [5.403, 7.641, 22.671], [4.284, 5.891, 22.976], [2.879, 7.63, 22.491], [8.16, 2.398, 24.434], [7.706, 7.446, 20.369], [5.497, 1.605, 16.676], [3.918, 5.944, 20.81], [1.621, 7.64, 24.076], [1.62, 4.14, 24.082], [8.129, 4.144, 22.477], [1.095, 7.701, 18.633], [8.072, 4.179, 20.393], [8.129, 0.649, 22.477], [6.87, 0.645, 24.06], [0.621, 2.101, 17.189], [2.794, 0.765, 20.324], [8.16, 9.395, 24.427], [2.787, 4.297, 20.226], [0.236, 9.581, 17.144], [8.195, 0.605, 20.345], [2.877, 4.132, 22.498], [0.47, 9.392, 24.504], [4.286, 9.391, 22.968], [3.877, 4.174, 18.381], [1.622, 0.64, 24.078], [9.281, 9.269, 20.905], [0.157, 7.645, 22.682], [10.307, 0.714, 15.922], [5.722, 9.394, 24.49], [8.161, 5.898, 24.429], [4.142, 9.402, 20.825], [8.131, 7.642, 22.475], [9.331, 2.462, 20.903], [1.451, 5.952, 20.409], [5.4, 0.644, 22.675], [10.124, 9.165, 19.047], [2.272, 9.335, 17.468], [7.369, 2.31, 13.228], [6.806, 5.637, 20.113], [1.829, 8.712, 14.1], [8.347, 0.707, 16.152], [1.351, 4.262, 18.708], [7.079, 9.328, 14.452], [5.491, 3.075, 18.888], [1.536, 9.544, 20.21], [10.47, 4.183, 15.646], [8.996, 7.426, 18.838], [0.471, 1.412, 12.527], [5.461, 0.054, 18.873], [3.288, 2.252, 16.343], [7.578, 9.646, 12.507], [2.177, 0.12, 15.805], [8.053, 9.978, 18.637], [3.028, 8.087, 16.107], [4.89, 6.898, 17.156]]}, "structure_after_r2SCAN": {"cell_angstrom": [10.5, 10.5, 30.0], "elements": "O O O O O Si Si O Si Si Si O Si Si O O O Si O Si Si O O Si Si Si O O O O O Si O O O O O O O O Si O O O Si O O O O O O O O Si O O O Si Si O Si Si Si O Si O Si O O O O O Hf O O O Hf O Hf O O O O O O O Hf O O O Hf Hf O O O O Hf O O O O O O Hf Hf O Hf O Hf O O Hf O O Hf Hf O O Hf O Hf O Hf O Hf O Hf O O Hf O Hf O O Hf O O O O O O O Hf Hf Hg O Ac O O Hg Hg O Hg O Ac O Ac O O O O Ac", "tags": "101011000000111100101101001100010011001110100001010111001011010010110110211222221212112212212221212111111112222111222112211211122212121221211211111111111111111111", "positions_angstrom": [[9.733, 7.4, 10.722], [6.463, 9.793, 5.494], [5.805, 4.89, 12.65], [7.145, 3.904, 5.875], [3.123, 5.308, 13.197], [9.305, 0.787, 9.228], [5.062, 9.721, 6.332], [4.737, 3.018, 6.418], [2.286, 0.317, 6.411], [1.471, 7.931, 7.68], [6.609, 5.971, 8.767], [3.157, 4.156, 8.148], [1.872, 4.808, 12.255], [9.656, 6.004, 11.541], [1.228, 8.179, 9.26], [1.415, 3.333, 12.574], [5.326, 6.929, 8.392], [5.747, 4.28, 6.609], [5.011, 6.271, 14.767], [3.699, 2.698, 7.607], [0.277, 8.657, 10.485], [4.458, 1.872, 11.617], [3.79, 0.089, 5.775], [4.653, 5.043, 13.846], [8.681, 3.822, 6.442], [6.807, 9.943, 8.761], [9.92, 10.049, 10.067], [6.904, 1.956, 19.837], [4.597, 8.189, 6.222], [6.177, 4.528, 8.16], [0.676, 4.201, 8.786], [3.691, 1.692, 10.166], [8.748, 3.639, 8.062], [8.982, 10.395, 5.555], [8.285, 6.0, 12.45], [6.801, 5.77, 10.328], [1.889, 9.407, 7.123], [8.011, 6.479, 8.046], [9.734, 2.185, 9.998], [7.674, 0.757, 9.217], [2.146, 4.056, 9.432], [4.516, 2.015, 8.826], [4.731, 3.614, 14.755], [9.978, 0.842, 7.771], [9.97, 1.032, 6.155], [5.452, 10.163, 7.871], [8.366, 7.775, 5.732], [2.308, 2.528, 10.016], [2.732, 6.909, 7.428], [1.048, 9.077, 11.794], [0.962, 0.732, 5.547], [2.782, 0.32, 13.151], [3.336, 0.124, 10.482], [3.923, 0.339, 12.047], [9.45, 2.54, 5.795], [2.49, 1.681, 7.285], [5.161, 9.842, 12.345], [7.912, 9.303, 6.073], [6.366, 8.96, 11.702], [6.452, 9.116, 10.089], [9.066, 6.73, 6.786], [6.728, 5.997, 11.923], [4.341, 6.862, 7.083], [4.889, 5.607, 6.178], [5.236, 8.905, 19.766], [9.337, 5.275, 6.105], [9.736, 3.714, 9.345], [6.012, 7.442, 12.119], [0.046, 7.358, 7.116], [2.367, 5.046, 10.68], [9.414, 4.716, 10.558], [7.828, 9.237, 7.706], [9.372, 9.046, 22.985], [8.977, 3.756, 18.781], [1.36, 2.108, 20.494], [-0.015, 0.296, 22.705], [6.704, 7.296, 24.076], [5.553, 2.046, 24.515], [4.113, 2.044, 22.996], [2.744, 9.038, 24.458], [5.777, 7.452, 19.264], [0.3, 5.546, 24.521], [-0.412, 5.478, 16.81], [5.553, 5.549, 24.515], [10.368, 9.974, 14.214], [9.898, 0.38, 19.365], [6.705, 3.797, 24.081], [2.743, 5.541, 24.469], [2.704, 0.412, 18.412], [-0.014, 3.794, 22.708], [9.37, 2.046, 22.988], [2.333, 7.233, 20.368], [2.707, 0.294, 22.51], [5.233, 3.794, 22.699], [2.744, 2.037, 24.474], [9.129, 5.463, 20.814], [9.371, 5.546, 22.984], [3.855, 2.002, 20.861], [0.301, 2.043, 24.525], [6.42, 8.549, 16.09], [6.538, 9.25, 20.711], [10.176, 2.15, 14.632], [0.546, 5.839, 12.407], [6.627, -0.253, 17.152], [-0.11, 2.308, 19.13], [3.343, 7.816, 18.709], [-0.244, 5.543, 18.899], [5.234, 7.292, 22.69], [4.116, 5.542, 22.995], [2.71, 7.282, 22.509], [7.992, 2.05, 24.453], [7.467, 7.115, 20.428], [5.365, 1.378, 16.636], [3.718, 5.586, 20.79], [1.453, 7.291, 24.094], [1.451, 3.791, 24.101], [7.961, 3.796, 22.496], [0.865, 7.297, 18.682], [7.826, 3.816, 20.454], [7.96, 0.3, 22.496], [6.701, 0.297, 24.078], [0.406, 1.842, 17.214], [2.516, 0.494, 20.438], [7.992, 9.047, 24.446], [2.535, 4.018, 20.32], [0.052, 9.302, 17.155], [8.062, 0.274, 20.372], [2.708, 3.784, 22.517], [0.302, 9.044, 24.522], [4.118, 9.042, 22.987], [3.612, 3.677, 18.431], [1.453, 0.292, 24.096], [9.057, 8.939, 20.885], [-0.011, 7.297, 22.7], [10.128, 0.452, 15.981], [5.553, 9.046, 24.508], [7.993, 5.55, 24.448], [3.957, 9.126, 20.805], [7.963, 7.294, 22.493], [9.122, 2.122, 20.914], [1.22, 5.604, 20.526], [5.231, 0.296, 22.694], [9.944, 8.816, 19.055], [2.098, 9.087, 17.608], [6.336, 2.382, 15.318], [6.629, 5.308, 20.292], [1.896, 8.657, 14.156], [8.031, 0.767, 15.892], [1.111, 3.947, 18.752], [7.43, 9.118, 14.399], [5.257, 2.733, 19.042], [1.36, 9.201, 20.089], [10.275, 3.921, 15.646], [8.747, 7.132, 18.876], [0.388, 1.182, 12.529], [5.14, -0.629, 18.45], [2.867, 2.007, 16.65], [7.765, 9.366, 12.4], [1.942, -0.069, 15.903], [7.896, 9.82, 18.47], [2.899, 7.946, 16.16], [4.809, 6.767, 17.124]]}, "run_times": ["melt and quench of 2 cells with the learned potential PET-MAD, 64 runs (162 atoms): 2,187 to 12,971 s each on 4 vCPUs (AMD EPYC, Intel Xeon).", "r²SCAN relaxation, 117 runs (162 atoms): 395 to 4,771 s each on 16 vCPUs (AMD EPYC, Intel Xeon).", "HSE06 single point (162 atoms): 1,364 s on 16 vCPUs (AMD EPYC)."]}